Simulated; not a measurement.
{"formula": "HfTiO4", "space_group": "P2/c", "property": "lattice thermal conductivity", "of": {"temperature_K": 300}, "method": {"name": "the phonons' Boltzmann equation with three-phonon, four-phonon and isotope scattering, and wave-like tunnelling between branches, on forces from r²SCAN", "program": "The DFT code, phono3py 4.13 and FourPhonon 1.3, with our own scripts for the force constants", "known_error": "In our test of r²SCAN near 300 K on 44 crystals that are bonded in three dimensions, it lay typically 13% above single crystals' measured values and 50% above polycrystals', and one in ten was off by a factor of 2."}, "notes": ["The crystal is taken as perfectly ordered, and any mixing of its elements on one kind of site, as in a solid solution, would usually lower the conductivity, and greatly if their masses differ widely.", "The conductivity is a mean over directions, for the perfect lattice as it is at 0 K, whether or not that survives to this temperature.", "The force constants were fitted to the forces in 118 randomly displaced supercells, with Born charges found by perturbation theory with r²SCAN.", "The strongest bonds set the cubic forces' share, which says little of a loosely held atom.", "The carriers' medians are weighted by the heat that each mode carries, and that of the free path needn't be the product of the other two. These medians follow whichever modes still carry the heat, so more scattering can raise them.", "Branches are counted from the lowest at each wavevector.", "The phonons' mesh has 729 wavevectors, and a listed mode's share of the heat is that of all its equivalent wavevectors together. The modes nearest Γ also stand for the longer waves that the mesh misses, so their shares, and those of the lowest frequencies, depend on the mesh.", "Tunnelling between branches is in the conductivity, and is left out of the shares of the heat and of the medians. Tunnelling isn't calculated again for any figure in grains, with one isotope or without four-phonon scattering.", "The grains' walls are taken to scatter every phonon.", "Wavevectors q are in the reciprocal axes of the conventional cell.", "The values leave out spin–orbit coupling.", "The remaining notes are on the crystal's structure and ground state.", "In a wide-gap oxide of Ti, V, Nb, Ta, Mo or W, the gap in r²SCAN is typically 0 to 15% below the measured edge of absorption, by our tests."], "structure": {"cell": {"a": 4.884, "b": 5.163, "c": 5.021, "beta": 97}, "sites": [["Hf", "2e", 0, 0.2369, 0.25], ["Ti", "2f", 0.5, 0.6971, 0.25], ["O", "4g", 0.2377, 0.0764, 0.5902], ["O", "4g", 0.2544, 0.4355, 0.9944]], "relaxed_in": "r²SCAN", "starting_structure": "a calculated one from the Alexandria database"}, "values": {"conductivity_W_per_m_K": 5.0, "conductivity_by_axis_W_per_m_K": {"a": 5.3, "b": 3.6, "c": 5.9}, "principal_conductivities_W_per_m_K": [3.6, 5.0, 6.4], "isotopically_pure_conductivity_W_per_m_K": 5.0, "conductivity_in_100_nm_grains_W_per_m_K": 3.9, "lattice_thermal_diffusivity_mm2_per_s": 1.7, "isochoric_heat_capacity_MJ_per_m3_K": 2.92, "heat_carriers": {"median_free_path_nm": 14, "median_speed_km_per_s": 3.1, "median_lifetime_ps": 4.6, "percent_of_heat_capacity_that_carries_half_the_heat": 1.2}, "frequency_below_which_heat_is_carried_cm-1": {"50%": 79, "90%": 375}, "percent_of_heat_by_frequency_cm-1": {"0 to 100": 61, "100 to 200": 15, "200 to 300": 10, "300 to 400": 5, "400 to 500": 4, "500 to 600": 2, "over 600": 3}, "percent_of_heat_by_branch": {"1": 16, "2": 26, "3": 23, "4": 3, "5": 3, "6": 3, "7 to 36": 27}, "modes_that_carry_the_most_heat": [{"branch": 3, "at": "q = (1/9, 0, 0)", "equivalent_wavevectors": 2, "frequency_cm-1": 59, "speed_km_per_s": 7.5, "lifetime_ps": 30, "percent_of_heat": 6.4}, {"branch": 3, "at": "q = (0, 0, 1/9)", "equivalent_wavevectors": 2, "frequency_cm-1": 56, "speed_km_per_s": 7.2, "lifetime_ps": 24, "percent_of_heat": 4.8}, {"branch": 2, "at": "q = (1/9, 0, 1/9)", "equivalent_wavevectors": 2, "frequency_cm-1": 48, "speed_km_per_s": 3.9, "lifetime_ps": 43, "percent_of_heat": 2.0}, {"branch": 2, "at": "q = (0, 1/9, 0)", "equivalent_wavevectors": 2, "frequency_cm-1": 25, "speed_km_per_s": 3.4, "lifetime_ps": 43, "percent_of_heat": 1.8}, {"branch": 3, "at": "q = (1/9, 0, −1/9)", "equivalent_wavevectors": 2, "frequency_cm-1": 68, "speed_km_per_s": 6.3, "lifetime_ps": 12, "percent_of_heat": 1.7}, {"branch": 2, "at": "q = (1/9, 1/9, 1/9)", "equivalent_wavevectors": 4, "frequency_cm-1": 53, "speed_km_per_s": 3.7, "lifetime_ps": 23, "percent_of_heat": 1.7}, {"branch": 3, "at": "q = (1/9, 1/9, 0)", "equivalent_wavevectors": 4, "frequency_cm-1": 67, "speed_km_per_s": 6.3, "lifetime_ps": 6.3, "percent_of_heat": 1.6}, {"branch": 2, "at": "q = (1/9, 0, 0)", "equivalent_wavevectors": 2, "frequency_cm-1": 26, "speed_km_per_s": 3.3, "lifetime_ps": 37, "percent_of_heat": 1.6}], "heat_capacity_weighted_anharmonic_linewidth_percent_of_frequency": 2.8, "cubic_forces_at_classical_thermal_displacements_percent_of_harmonic": 13, "four_phonon_percent_of_heat_carrying_phonons_scattering": 6, "tunnelling_percent_of_conductivity": 11}, "ground_state": {"method": "r²SCAN", "program": "dft", "energy_above_hull_meV_per_atom": 17, "magnetic_order": "none"}, "notes_on_the_results": {"notes": ["The direction of the lowest principal value lies along b.", "The conductivity would be 6% higher without four-phonon scattering, and 2% lower in the relaxation-time approximation.", "Our own correction for the longest sound waves, which phono3py's mesh samples poorly, gives 12% of the conductivity.", "A separate calculation of its harmonic spectrum, by frozen waves, found no imaginary mode at its own wavevectors."]}, "run_times": {"this_property": ["Drawing of randomly displaced supercells: 2 s on 4 vCPUs (Intel Xeon).", "r²SCAN single point, 48 runs: from 10 s (60 atoms, 2×2×2 k-mesh) to 23 s (60 atoms, 16 k-points) on 16 vCPUs (AMD EPYC), summing to 11 min.", "r²SCAN single point, 74 runs: from 8 s (36 atoms, 2×2×2 k-mesh) to 32 s (60 atoms, 6 k-points) on 4 vCPUs (AMD EPYC), summing to 25 min.", "r²SCAN DFPT permittivity and Born charges with their ground state (12 atoms, 90 k-points, 90-point k-mesh for the density and further k-points of its own for the field's response): 8 s on 16 vCPUs (AMD EPYC).", "phono3py and FourPhonon, phonon Boltzmann transport with three-phonon scattering and randomly sampled four-phonon processes, after a fit of force constants to given forces (12 atoms, 729 three-phonon q-points): 4.5 min on 16 vCPUs (AMD EPYC).", "Together these used 5.7 vCPU-hours."]}}